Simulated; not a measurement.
{"formula": "GdScO3", "space_group": "P6_3/mmc", "property": "band gap and magnetic moments under pressure", "method": {"name": "r²SCAN, from cells of slightly less and more volume with the shape and atoms relaxed, at 0 K", "program": "dft", "known_error": "In our tests of r²SCAN on nine mostly stiff crystals without moments, the gap's dE/d ln V was on average 1.0 eV from the measured one and its dE/dP 7 meV per GPa, though a soft crystal's error per GPa can be many times that, and those tests say nothing of a magnet's slopes."}, "notes": ["The remaining notes are on the crystal's structure and ground state.", "The gap in r²SCAN is typically 20 to 30% too narrow, by our tests.", "r²SCAN can choose the wrong magnetic order, or give one to a crystal that really has none."], "caution": "Some of these results are doubtful; see the notes after them.", "values": {"gap_slope_with_pressure_meV_per_GPa": 1.6, "gap_slope_with_log_volume_eV": -0.26, "least_direct_gap_slope_with_log_volume_eV": -0.26, "log_moment_slope_with_log_volume": 0.02, "hydrostatic_bulk_modulus_GPa": 161}, "structure": {"cell": {"a": 3.611, "c": 12.298}, "sites": [["Gd", "2a", 0, 0, 0], ["Sc", "2c", "1/3", "2/3", 0.25], ["O", "2b", 0, 0, 0.25], ["O", "4f", "1/3", "2/3", 0.0836]], "relaxed_in": "r²SCAN", "starting_structure": "a calculated one from the Alexandria database"}, "ground_state": {"method": "r²SCAN", "program": "dft", "energy_above_hull_meV_per_atom": 42, "band_gap_eV": 3.54, "magnetic_order": "antiferromagnetic"}, "notes_on_the_results": {"notes": ["With 2% less and more volume (steps of 0.02 in ln V), and the shape and atoms relaxed, in the same magnetic order, the pressure changes by +3.35 and −3.09 GPa, which is a bulk modulus of 161 GPa. Each 1% of volume changes a by 0.30% and c by 0.40%.", "The r²SCAN gap changes by +2 meV when squeezed and by −9 meV when stretched, so dE/d ln V is −0.26 eV and dE/dP is 1.6 meV per GPa. The two sides differ, so that slope is rough.", "The gap stays direct, so the least direct gap has nearly the same slope.", "The integral of the spin density's size, which is 1.41 μB per atom, changes by −0.05% when squeezed and by +0.05% when stretched, so d ln m/d ln V is 0.02.", "A slope of under 1 eV in the volume is within the method's error, so even its sign is unsure.", "The remaining notes are on the crystal's structure and ground state.", "The crystal lies 42 meV per atom above another structure of this formula, a measured one (COD 1539552) in space group Pnma."]}, "run_times": {"this_property": ["r²SCAN relaxation in a fixed cell, 6 runs (20 atoms, 150 k-points, spin-polarised): from 19 s (1 step) to 48 s (4 steps) on 16 vCPUs (AMD EPYC), summing to 3.2 min.", "r²SCAN single point with band energies, 3 runs (20 atoms, 150 k-points, bands at 25 k-points, spin-polarised): 16 to 19 s each on 16 vCPUs (AMD EPYC), summing to 54 s.", "Together these used 65 vCPU-minutes."]}}